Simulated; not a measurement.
{"formula": "Ag2RuO2F4", "space_group": "C2/m", "property": "dielectric response", "method": {"name": "r²SCAN perturbation theory for the field, and r²SCAN+rVV10 finite displacements for the vibrations, at 0 K", "program": "dft", "known_error": "In our tests against measurements, in r²SCAN, electronic permittivities over 5, in transition metals' compounds, were typically 16% too high (12 crystals)."}, "notes": ["In our tests on crystals that have gaps under 1.5 eV and no Pb or Bi, the electronic permittivity was up to 40% off.", "The indices and the reflectance, at normal incidence, hold well below the gap and above the vibrations, and the polarisability is by Clausius and Mossotti's relation. A single permittivity is a mean over directions, and the single index and the reflectance follow from the mean electronic permittivity. The principal indices are listed lowest first, and the birefringence is their spread.", "Tensors have x along a and y in the plane of a and b, and a Born tensor is that of the atom at its site's listed position, with a row for each direction of the field.", "The listed frequencies are harmonic, at Γ and transverse, with each degenerate set given once, and a negative one is imaginary. Stability away from Γ wasn't calculated.", "The remaining notes are on the crystal's structure and ground state.", "r²SCAN+rVV10 puts Cu's and Ag's filled d levels too high, so such a compound's gap is typically 1 to 2 eV too narrow, and can close."], "caution": "Some of these results are doubtful; see the notes after them.", "values": {"static_permittivity": null, "electronic_permittivity": 5.78, "ionic_permittivity": null, "refractive_index": 2.4, "principal_refractive_indices": [1.932, 1.955, 3.13], "birefringence": 1.199, "reflectance_below_the_gap": 0.17, "electronic_polarisability_Å3_per_formula_unit": 18.0, "static_permittivity_tensor": null, "electronic_permittivity_tensor": [[3.98, 0, 0.97], [0, 3.73, 0], [0.97, 0, 9.64]], "born_charges_e": [{"site": "Ag", "mean": 1.25, "tensor": [[1.48, 0, 0.12], [0, 1.49, 0], [-0.08, 0, 0.79]]}, {"site": "Ru", "mean": 4.64, "tensor": [[4.21, 0, 0.53], [0, 3.93, 0], [0.39, 0, 5.77]]}, {"site": "O", "mean": -1.17, "tensor": [[-1.14, 0, -0.76], [0, -0.77, 0], [-0.83, 0, -1.62]]}, {"site": "F", "mean": -1.2, "tensor": [[-1.23, -0.48, 0.19], [-0.46, -1.34, 0.1], [0.36, -0.26, -1.03]]}], "infrared_active_frequencies_cm-1": [-81, 99, 120, 162, 225, 255, 265, 295, 350, 511, 522, 825], "permittivity_that_each_adds": null, "other_optical_frequencies_cm-1": [55, 70, 88, 104, 126, 192, 226, 325, 391, 496, 513, 830], "highest_polar_longitudinal_frequency_cm-1": 854}, "structure": {"cell": {"a": 9.376, "b": 5.679, "c": 5.344, "beta": 120.64}, "sites": [["Ag", "4i", 0.2743, 0, 0.7592], ["Ru", "2a", 0, 0, 0], ["O", "4i", 0.1954, 0, 0.3129], ["F", "8j", 0.0737, 0.2443, 0.8294]], "relaxed_in": "r²SCAN+rVV10", "starting_structure": "a calculated one from the Alexandria database"}, "ground_state": {"method": "r²SCAN+rVV10", "program": "dft", "energy_above_hull_meV_per_atom": 48, "magnetic_order": "none"}, "notes_on_the_results": {"notes": ["The least direct gap is only 1.01 eV in r²SCAN+rVV10, whose gaps are usually too narrow, so the electronic permittivity and the figures that grow with it may be too large. In our tests r²SCAN's ε∞ was 7% above measurement in GaAs, but 29% in Cu₂O, whose band edge has d states.", "The static permittivity is too unsure to count as a result. A vibration at Γ is imaginary, at 81i cm⁻¹, so in r²SCAN+rVV10 the crystal would distort, unless zero-point motion or heat holds it. The ions' response holds only at a minimum. Moving the atoms along the vibration at 81i cm⁻¹ would lower the space group to C2. From the electrons and the real vibrations alone, the static permittivity would be 4.98 along b, and from 8.62 to 11.7 in the plane of a and c, with a mean of 8.44. That leaves out a polar vibration that came out imaginary or at zero, so a real crystal's value may be far higher for a field along that vibration's dipole.", "The lowest optical vibration's kinetic energy is 80% O and 15% Ag, and the highest one's 100% O.", "The structure's symmetry forbids piezoelectricity."]}, "run_times": {"this_property": ["r²SCAN+rVV10 finite-difference Γ-point phonons with their ground state (9 atoms, 180 k-points): 92 s on 16 vCPUs (Intel Xeon).", "r²SCAN DFPT permittivity and Born charges with their ground state (9 atoms, 180 k-points, further k-points of its own for the field's response): 21 s on 16 vCPUs (Intel Xeon).", "Together these used 30 vCPU-minutes."]}}